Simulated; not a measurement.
{"formula": "Ga2SbP", "space_group": "P-4m2", "property": "Mössbauer parameters", "of": {"nucleus": "121Sb"}, "method": {"name": "r²SCAN+rVV10", "program": "dft", "known_error": "In our tests its isomer shifts missed 16 measured ones by 0.5 mm/s on average, and its quadrupole couplings missed 83 measured ones of various elements, three of them Sb's, by 10% in the median."}, "notes": ["The parameters are for atoms at rest. Velocities are for the γ ray of 37.13 keV. The coupling is eQVzz, for the ground level's tabulated quadrupole moment Q of −543 mb (Stone, IAEA, INDC(NDS)-0833, 2021).", "The isomer shift is against InSb, from the density at the nucleus by a straight line that is fitted to the measured shifts of 16 sites. In our tests that line put InSb itself at +0.47 mm/s, and not at zero. How well it ranks similar crystals hasn't been tested.", "Spin–orbit coupling is left out, which can move the gradients at and beside Sb. In our tests it moved some heavy elements' by next to nothing, and Bi's in Bi₂Se₃ by over half.", "The remaining notes are on the crystal's structure and ground state.", "With spin–orbit coupling a gap in r²SCAN+rVV10 is usually too narrow, so it needn't be nearer the real one than the gap without."], "caution": "The crystal's structure or ground state is in some doubt; see the notes after the results.", "structure": {"cell": {"a": 4.075, "c": 5.787}, "sites": [["Ga", "2g", 0, 0.5, 0.2761], ["Sb", "1a", 0, 0, 0], ["P", "1c", 0.5, 0.5, 0.5]], "relaxed_in": "r²SCAN+rVV10", "starting_structure": "a calculated one from the Open Quantum Materials Database"}, "values": {"sites": {"Sb": {"isomer_shift_mm_per_s": 1.1, "quadrupole_coupling_mm_per_s": -2.05, "Vzz_1e21_V_per_m2": 4.67, "asymmetry": 0, "Vzz_axis": "along c"}}}, "ground_state": {"method": "r²SCAN+rVV10", "program": "dft", "energy_above_hull_meV_per_atom": 77, "magnetic_order": "none"}, "notes_on_the_results": {"notes": ["By Löwdin's projections, Sb's valence shell holds 1.38 s and 3.42 p electrons, of which the p orbital along the axis of Vzz holds 1.12 electrons, and the two across it 1.15 each on average. These counts move charge from anions to cations, so they compare only between sites with like neighbours, and to about 0.03 electron. In our tests an imbalance of under 0.2 electron followed the gradient poorly. In a few test crystals an s electron was worth about −19 mm/s of shift, and a p electron +1.", "The remaining notes are on the crystal's structure and ground state.", "In r²SCAN+rVV10, a gap as narrow as this crystal's is often half the real one, or less."]}, "run_times": {"this_property": ["r²SCAN+rVV10 single point with electric field gradients (4 atoms, 392 k-points): 7 s on 4 vCPUs (AMD EPYC).", "r²SCAN+rVV10 single point (4 atoms, 392 k-points): 9 s on 4 vCPUs (AMD EPYC).", "Together these used 64 vCPU-seconds."]}}